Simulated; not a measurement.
{"material": "amorphous Hf₇₄La₁₇Si₉ oxide", "nominal_atomic_percent": {"Hf": 25.39, "La": 5.83, "O": 65.69, "Si": 3.09}, "how_its_cells_were_made": "The learned potential PET-MAD-S 1.6 cooled 6 melts of about 101 atoms (starting temperature 4300 to 4500 K) at 94 to 99 K/ps, with its pressure corrected to DFT's, to 45% of their starting temperature, and then to 300 K in a few ps. VASP, in r²SCAN+rVV10 without spin, then relaxed each glass's atoms and volume at 0 K. Springs kept the hot anions from pairing. So fast a quench leaves more disorder than a real glass has, and the composition may really crystallise or unmix.", "cell": "Number 3 of 6. One cell's values scatter about the glass's.", "atoms_in_the_cell": {"Hf": 25, "La": 6, "O": 65, "Si": 3}, "structure": {"method": "A learned potential's quench, last relaxed in r²SCAN+rVV10 by our DFT code.", "cubic_cell_side_angstrom": 10.86, "positions_angstrom": {"Hf": [[9.81, 7.78, 10.39], [8.99, 2.57, 3.03], [9.9, 5.64, 2.45], [3.98, 9.81, 0.51], [8.44, 7.61, 4.51], [6.48, 5.06, 6.43], [5.25, 8.69, 6.34], [2.55, 0.65, 6.7], [7.04, 7.51, 1.32], [2.5, 8.28, 8.67], [2.88, 1.88, 10.37], [8.67, 10.83, 0.14], [8.3, 8.99, 7.61], [1.29, 8.71, 1.37], [10.13, 5.96, 7.5], [3.26, 4.16, 4.39], [0.35, 3.22, 5.47], [3.16, 6.03, 6.83], [6.62, 4.79, 3.06], [3.85, 7.65, 3.16], [0.5, 10.7, 9.53], [6.32, 10.22, 3.03], [2.84, 0.87, 3.45], [5.33, 0.14, 8.71], [7.62, 5.62, 9.56]], "La": [[10.5, 3.39, 10.44], [6.59, 2.41, 0.58], [4.03, 5.53, 0.22], [0.88, 8.43, 5.31], [8.4, 2.24, 7.94], [5.77, 1.83, 5.29]], "O": [[7.5, 0.26, 4.47], [9.73, 1.14, 9.63], [6.11, 6.57, 10.6], [9.66, 9.54, 9.09], [7.61, 8.73, 3.04], [5.57, 4.14, 1.46], [3.23, 6.4, 8.85], [10.31, 5.8, 9.44], [9.55, 7.7, 6.49], [0.99, 8.31, 10.0], [5.44, 8.98, 1.59], [9.96, 4.07, 4.05], [2.83, 10.07, 2.22], [1.8, 8.0, 3.22], [7.22, 8.58, 5.85], [8.17, 3.64, 9.9], [5.37, 6.49, 2.48], [5.82, 2.1, 8.0], [1.9, 4.53, 5.81], [0.28, 4.04, 1.77], [8.02, 6.41, 2.75], [4.73, 0.73, 10.76], [9.77, 1.5, 4.71], [10.31, 4.0, 7.07], [4.68, 10.7, 6.64], [1.18, 6.79, 7.18], [3.41, 6.28, 4.66], [10.58, 9.94, 0.62], [0.95, 1.72, 6.59], [6.35, 9.34, 8.04], [9.3, 1.69, 1.26], [5.28, 4.22, 4.56], [2.44, 1.9, 1.63], [3.21, 8.2, 6.73], [3.43, 2.05, 5.18], [8.39, 7.42, 8.89], [7.05, 2.71, 3.31], [8.13, 5.42, 7.53], [2.13, 3.76, 0.21], [3.47, 1.15, 8.48], [1.66, 2.87, 3.63], [6.03, 4.67, 8.61], [5.19, 6.66, 6.72], [10.25, 6.8, 4.06], [7.17, 0.3, 1.52], [1.51, 10.02, 7.82], [8.75, 0.05, 6.75], [7.32, 5.92, 4.91], [4.81, 0.77, 3.26], [4.91, 8.9, 4.3], [10.83, 7.17, 1.33], [2.11, 10.55, 4.91], [2.91, 4.65, 2.45], [4.24, 4.1, 7.05], [3.12, 7.81, 0.94], [7.19, 0.57, 9.61], [2.18, 10.6, 10.69], [9.72, 9.61, 4.62], [4.3, 3.31, 9.81], [1.15, 1.82, 9.5], [8.6, 6.3, 0.41], [7.31, 3.23, 6.17], [8.42, 4.18, 1.94], [4.11, 9.29, 9.4], [8.18, 8.85, 0.35]], "Si": [[1.85, 3.49, 1.9], [9.0, 0.1, 5.13], [4.98, 3.47, 8.36]]}}, "density": {"method": "The volume that VASP's r²SCAN+rVV10 gave after the learned potential's quench.", "known_error": "It was 4% from the measured density (root mean square) in 45 oxide glasses and dense films.", "g_per_cm3": 8.32}, "thermal_conductivity": {"method": "Calculated by the harmonic theory of Allen and Feldman, in r²SCAN+rVV10 without spin, by our plane-wave PAW DFT code. That relaxed the cell's atoms again at its volume, to 0.003 eV/Å, and found its force constants by perturbation theory, at 500 eV and Γ. They were interpolated to 4×4×4 wavevectors, with the long-ranged forces of the Born charges. A mode's diffusivity sums its couplings to the others by the heat flux, and we gave that sum's delta function a Gaussian's standard deviation of 1.1 meV, which is four spacings of the lower half of the modes. The modes have Bose–Einstein statistics, and the structure is frozen at every temperature. Anharmonicity, the long free paths of sound waves, any electrons' heat and a film's interfaces are left out.", "known_error": "It usually reads low, and it failed its check on films. For about 55 bulk oxide glasses at room temperature, it gave a median 0.8 of the measured value, and 0.65 to 1.1 for eight in ten. About a quarter of those were measured as diffusivities, which we multiplied by our own heat capacities. For 19 oxide and nitride films the median was 0.8 too, but that range was 0.5 to 1.6, and it predicted the changes between one laboratory's films no better than assuming none. In–Zn and In–Ga–Zn oxides read 0.45 to 0.75, and no oxide of Hf or Zr could be checked. Other temperatures are nearly unchecked, and the cold values can be much lower still, as Si₃N₄'s was at 100 K.", "at_300_k_w_per_m_k": 0.799, "along_x_y_and_z_at_300_k_w_per_m_k": [0.804, 0.779, 0.815], "by_temperature_w_per_m_k": {"100 K": 0.403, "150 K": 0.552, "200 K": 0.663, "250 K": 0.742, "300 K": 0.799, "400 K": 0.869, "500 K": 0.908, "600 K": 0.931}}, "dielectric_response": {"method": "Perturbation theory in r²SCAN+rVV10 by our DFT code, on a shifted 2×2×2 mesh, with the ions' part from the harmonic modes at Γ. One soft mode can dominate that part in a cell.", "known_error": "These weren't themselves checked against measurements. In 356 oxide cells both constants were a median 2% above those of a method in VASP, whose static constant erred by about 25% against measured oxides. That one was 1.6 to 1.8 times too high for five of nine films with much La or Zr, and only 0.4 to 0.6 of the four highest measured constants, those of Nb₂O₅, SrTa₂O₆, LaLuO₃ and a bismuth borate.", "electronic_dielectric_constant": 4.17, "static_dielectric_constant": 20.7, "mean_born_charges_e": {"Hf": 4.91, "La": 4.27, "O": -2.45, "Si": 3.52}}, "run_times": ["r²SCAN+rVV10 relaxation, perturbation theory with a field and Allen–Feldman sums in our DFT code (99 atoms): 812 s on 16 vCPUs (AMD EPYC)."]}